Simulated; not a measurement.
{"formula": "In2S3", "space_group": "I4_1/amd", "property": "lattice thermal conductivity", "of": {"temperature_K": 600}, "method": {"name": "the phonons' Boltzmann equation with three-phonon, four-phonon and isotope scattering, and wave-like tunnelling between branches, on forces from r²SCAN", "program": "The DFT code, phono3py 4.13 and FourPhonon 1.3, with our own scripts for the force constants", "known_error": "In our test of r²SCAN near 300 K on 7 crystals with such strongly damped phonons, it was typically a factor of 1.4 from the measured value, and mostly too low."}, "notes": ["The conductivity is a mean over directions, for the perfect lattice as it is at 0 K, whether or not that survives to this temperature.", "The force constants were fitted to the forces in 36 randomly displaced supercells, with Born charges found by perturbation theory with r²SCAN.", "The strongest bonds set the cubic forces' share, which says little of a loosely held atom.", "The carriers' medians are weighted by the heat that each mode carries, and that of the free path needn't be the product of the other two. These medians follow whichever modes still carry the heat, so more scattering can raise them.", "Branches are counted from the lowest at each wavevector.", "The phonons' mesh has 150 wavevectors, and a listed mode's share of the heat is that of all its equivalent wavevectors together. The modes nearest Γ also stand for the longer waves that the mesh misses, so their shares, and those of the lowest frequencies, depend on the mesh.", "Tunnelling between branches is in the conductivity, and is left out of the shares of the heat and of the medians. Tunnelling isn't calculated again for any figure in grains, with one isotope or without four-phonon scattering.", "The grains' walls are taken to scatter every phonon.", "Wavevectors q are in the reciprocal axes of the conventional cell.", "The remaining notes are on the crystal's structure and ground state.", "The gap in r²SCAN is typically 20 to 30% too narrow, by our tests."], "caution": "Some of these results are doubtful; see the notes after them.", "values": {"conductivity_W_per_m_K": 1.2, "conductivity_by_axis_W_per_m_K": {"a": 1.2, "b": 1.2, "c": 1.3}, "isotopically_pure_conductivity_W_per_m_K": 1.2, "conductivity_in_100_nm_grains_W_per_m_K": 0.91, "lattice_thermal_diffusivity_mm2_per_s": 0.73, "isochoric_heat_capacity_MJ_per_m3_K": 1.68, "heat_carriers": {"median_free_path_nm": 38, "median_speed_km_per_s": 2.4, "median_lifetime_ps": 16, "percent_of_heat_capacity_that_carries_half_the_heat": 0.25}, "frequency_below_which_heat_is_carried_cm-1": {"50%": 27, "90%": 81}, "percent_of_heat_by_frequency_cm-1": {"0 to 20": 23, "20 to 40": 48, "40 to 60": 15, "60 to 80": 3, "80 to 100": 4, "100 to 120": 1, "120 to 140": 1, "over 140": 4}, "percent_of_heat_by_branch": {"1": 21, "2": 31, "3": 13, "4": 9, "5": 8, "6": 1, "7 to 120": 18}, "modes_that_carry_the_most_heat": [{"branch": 2, "at": "q = (1/5, 0, 1/3)", "equivalent_wavevectors": 8, "frequency_cm-1": 22, "speed_km_per_s": 2.6, "lifetime_ps": 31, "percent_of_heat": 11.0}, {"branch": 2, "at": "q = (1/5, 0, 0)", "equivalent_wavevectors": 4, "frequency_cm-1": 24, "speed_km_per_s": 2.6, "lifetime_ps": 37, "percent_of_heat": 7.7}, {"branch": 3, "at": "q = (0, 0, 1/3)", "equivalent_wavevectors": 2, "frequency_cm-1": 14, "speed_km_per_s": 4.1, "lifetime_ps": 96, "percent_of_heat": 6.0}, {"branch": 4, "at": "q = (1/5, 0, 0)", "equivalent_wavevectors": 4, "frequency_cm-1": 38, "speed_km_per_s": 3.7, "lifetime_ps": 12, "percent_of_heat": 5.0}, {"branch": 5, "at": "q = (1/5, 0, 1/3)", "equivalent_wavevectors": 8, "frequency_cm-1": 43, "speed_km_per_s": 3.5, "lifetime_ps": 8.1, "percent_of_heat": 5.0}, {"branch": 1, "at": "q = (0, 0, 1/3)", "equivalent_wavevectors": 2, "frequency_cm-1": 9, "speed_km_per_s": 2.7, "lifetime_ps": 170, "percent_of_heat": 4.5}, {"branch": 2, "at": "q = (0, 0, 1/3)", "equivalent_wavevectors": 2, "frequency_cm-1": 9, "speed_km_per_s": 2.7, "lifetime_ps": 170, "percent_of_heat": 4.5}, {"branch": 1, "at": "q = (1/5, 0, 1/3)", "equivalent_wavevectors": 8, "frequency_cm-1": 16, "speed_km_per_s": 1.8, "lifetime_ps": 22, "percent_of_heat": 3.5}], "heat_capacity_weighted_anharmonic_linewidth_percent_of_frequency": 6.0, "cubic_forces_at_classical_thermal_displacements_percent_of_harmonic": 27, "four_phonon_percent_of_heat_carrying_phonons_scattering": 14, "tunnelling_percent_of_conductivity": 25}, "structure": {"origin_choice": 2, "cell": {"a": 7.678, "c": 32.653}, "sites": [["In", "8c", 0, 0, 0], ["In", "8e", 0, 0.25, 0.2045], ["In", "16h", 0, 0.018, 0.6679], ["S", "16h", 0, 0.0066, 0.7493], ["S", "16h", 0, 0.0118, 0.0778], ["S", "16h", 0, 0.0217, 0.4129]], "relaxed_in": "r²SCAN", "starting_structure": "a measured one from the Crystallography Open Database"}, "ground_state": {"method": "r²SCAN", "program": "dft", "energy_above_hull_meV_per_atom": 0, "magnetic_order": "none"}, "notes_on_the_results": {"notes": ["The conductivity would be 13% higher without four-phonon scattering, and 1% higher in the relaxation-time approximation.", "Our own correction for the longest sound waves, which phono3py's mesh samples poorly, gives 5% of the conductivity.", "At 600 K its phonons are strongly damped. Heat then also shifts their frequencies, which is left out, and can change the value by a third or more.", "A separate calculation of its harmonic spectrum, by frozen waves, found no imaginary mode at its own wavevectors."]}, "run_times": {"this_property": ["Drawing of randomly displaced supercells: 2 s on 4 vCPUs (AMD EPYC).", "r²SCAN single point, 40 runs: from 12 s (120 atoms, 2 k-points) to 2.3 min (200 atoms, 2×2×2 k-mesh) on 16 vCPUs (AMD EPYC), summing to 25 min.", "r²SCAN DFPT permittivity and Born charges with their ground state (40 atoms, 25 k-points, 25-point k-mesh for the density and further k-points of its own for the field's response): 1.7 min on 16 vCPUs (AMD EPYC).", "phono3py and FourPhonon, phonon Boltzmann transport with three-phonon scattering and randomly sampled four-phonon processes, after a fit of force constants to given forces (40 atoms, 150 three-phonon q-points): 6.0 min on 16 vCPUs (AMD EPYC).", "Together these used 8.6 vCPU-hours."]}}